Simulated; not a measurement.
{"formula": "La6OsPt2Cl3", "space_group": "C2/m", "property": "orbital make-up of the electronic states", "method": {"name": "r²SCAN+rVV10, with Löwdin's projections of the states", "program": "our DFT code", "known_error": "In our tests on 61 crystals, our DFT code and VASP agreed within 0.05 eV on a centre and 1 point on a share nine times in ten, but another choice of orbitals often changes a share by 10 to 60% of itself, and typically moves a centre by 0.1 eV, or by 0.3 for an early metal's d and 0.7 for a metal's p."}, "notes": ["Our DFT code projects the states on free atoms' orbitals, made orthogonal by Löwdin's method, and our own script averages over energy, so counts and shares are approximate.", "A shell's centre is the mean energy of the middle 80% of its filled states, over all its element's atoms, and its marks are the means around their 10% and 90% points. Its count includes its share of the bonds, so a formally empty shell has one too.", "Energies are from the Fermi level, and states are counted down to −12 eV, or −17 for La 5d and Cl 3p. A shell may have gaps between its marks, so its centre is a mean and needn't be a level. Weight in a distant band can pull a mark far out, and the centre too.", "Densities of states are of both spins, and are converged to about 5%, except beside narrow peaks and in dips. Those at the Fermi level are averaged over about 0.1 eV, so beside a steep edge they take in its tail.", "The rest of the states lies in shells that aren't named, such as most elements' outer s, or in no orbital, as between the atoms. Most metals' empty p shells aren't projected on, so their neighbours' counts and shares take in part of that weight.", "The d shell of La is wide enough to take in part of the neighbours' states, so its weight in the filled states and at the Fermi level can be too high.", "The f shell of La is empty in the free atom, so its count is mixed in from other states, and its weight in the filled states and at the Fermi level depends much on the projection.", "These states are calculated without spin–orbit coupling, which would split Os 5d and Pt 5d."], "structure": {"cell": {"a": 7.241, "b": 12.573, "c": 7.863, "beta": 107.84}, "sites": [["La", "4i", 0.2514, 0, 0.7902], ["La", "8j", 0.231, 0.1606, 0.2111], ["Os", "2a", 0, 0, 0], ["Pt", "4g", 0, 0.3328, 0], ["Cl", "2d", 0, 0.5, 0.5], ["Cl", "4h", 0, 0.1632, 0.5]], "relaxed_in": "r²SCAN+rVV10", "starting_structure": "a calculated one from the Alexandria database"}, "values": {"filled_shells": {"La 5d": {"electrons_per_atom": 2.0, "centre_eV": -2.5, "lower_mark_eV": -5.7, "upper_mark_eV": -0.4}, "La 4f": {"electrons_per_atom": 0.2, "centre_eV": -2.59, "lower_mark_eV": -4.7, "upper_mark_eV": -0.4}, "Os 5d": {"electrons_per_atom": 7.0, "centre_eV": -2.33, "lower_mark_eV": -2.8, "upper_mark_eV": -2.0}, "Pt 5d": {"electrons_per_atom": 8.8, "centre_eV": -3.96, "lower_mark_eV": -4.4, "upper_mark_eV": -3.5}, "Cl 3p": {"electrons_per_atom": 5.4, "centre_eV": -6.46, "lower_mark_eV": -6.8, "upper_mark_eV": -5.9}}, "states_at_the_fermi_level_per_eV_per_atom": 0.64, "mean_states_per_eV_per_atom_in_ranges_from_the_fermi_level": {"−1.5 to 0 eV": 0.38, "−0.3 to 0 eV": 0.38, "0 to 0.3 eV": 0.82, "0 to 1.5 eV": 0.98}, "shares_at_the_fermi_level_percent": {"La 5d": 66, "La 4f": 8, "Pt 5d": 1, "Cl 3p": 1, "Os 5d": 1, "the rest": 22}, "states_at_the_fermi_level_per_eV_per_atom_of_its_element": {"La 5d": 0.85, "La 4f": 0.1, "Os 5d": 0.059, "Pt 5d": 0.053, "Cl 3p": 0.032}}, "ground_state": {"method": "r²SCAN+rVV10", "program": "our DFT code", "energy_above_hull_meV_per_atom": 0, "magnetic_order": "none"}, "notes_on_the_results": {"notes": ["Within 1.5 eV of the Fermi level the density of states, per eV and atom and averaged over about 0.1 eV, is highest (1.69) at +0.80 eV. Within 1.5 eV of the Fermi level it is lowest (0.057) at the lower end of that range."]}, "run_times": {"this_property": ["Our DFT code, r²SCAN+rVV10 single point with density of states (12 atoms, 180 k-points, 1,089-point k-mesh for the density of states): 2.8 min on 16 vCPUs (Intel Xeon)."]}}